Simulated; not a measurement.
{"material": "amorphous BGaO₃ on monolayer MoS₂", "family": "amorphous insulators on monolayer channels", "design": {"channel": "MoS2", "host": "Ga", "guest": "B", "share": 0.5, "nitrogen": 0}, "what": "one periodic stack of amorphous BGaO₃ and monolayer MoS₂, with two interfaces", "formula": "Ga28Mo12B28H8O88S24", "method": "A stack is periodic, with one perfect trigonal prismatic sheet of 12 formula units between the two faces of a film of the insulator. The film was melted and quenched alone by the learned potential PET-MAD, with every mass set to 25 u, and four hydrogens on each face, which extra anions balance (two H₂O in an oxide). Restraints kept it within 21 Å, the anions apart, and each hydrogen on an anion near its face. That potential, with D3's dispersion, laid the sheet on the film and set the stack's height. Then r²SCAN+rVV10 relaxed its atoms for up to about eight steps at Γ, and r²SCAN at one other k-point lined up the sheet and the film's middle by the potentials at their atoms. The insulator's edges are medians over 6 cells of the glass alone, which PET-MAD quenched and r²SCAN relaxed. They are from PBE0 with 1/ε∞ of exact exchange, in one snapshot of PET-MAD's zero-point and 300 K vibrations. The sheet is cut from the 2H crystal, as r²SCAN+rVV10 relaxes that. Its edges are the free sheet's in HSE06, each moved as spin–orbit coupling moves r²SCAN's. The code is our DFT code, but for the crystal, the spin–orbit shifts and the glass's ε∞, which are VASP's.", "check_against_measurements": {"summary": "This method failed its check, against 20 barriers for holes by photoemission on MoS₂ and WS₂ of one or more layers. A change of insulator was 1.31 eV off (root mean square), where 0.5 was allowed and predicting no change gives 1.28. The values were 1.0 eV off, and the worst, one each of TiO₂ and ZnO, 2.5 eV. Three changes of channel on silica were 0.95 eV off, against 0.57. Six conduction edges by internal photoemission were from 0.4 eV too low to 1.4 eV too high. These figures are from before hydrogen was tethered to the anions in the melt. The channel's gap, which the barrier for electrons subtracts, is unchecked, as are the density, the permittivity and the bonds.", "properties": {}}, "caveats": ["The barriers rest on the dipoles of the film's faces, which the potential and the assumed amount of hydrogen set, and the standard errors leave that out. The potential feels no long-range field, and nothing keeps a film unpolarised. So a stack's barriers are for the film's middle, between faces whose own can differ by 2 eV. An insulator that is grown on a sheet may meet it quite differently, and its screening of the sheet's gap isn't included.", "A stack has a gap if r²SCAN gives it over 0.3 eV at its one k-point. The others are averaged in, and the mean is unsound if they are the majority.", "By our own rule, a cell is partly crystallised if its cations' strongest Bragg peak is over half a perfect crystal's. Glassy ones have 0.15 to 0.4 of it, and some lie between.", "The hybrid's gaps of these glasses can miss those of real films by about 2 eV either way. Silica's is 9.9 eV against a measured 8.9 (Afanas'ev and Stesmans, 2000).", "The quick quench leaves defects in some films, such as molecules of water, or silicon with under four anions."], "this_stack": {"electron_barrier_ev": 0.935, "hole_barrier_ev": 3.918, "r2scan_gap_at_one_k_point_ev": 2.135}, "mean_of_all_stacks": {"electron_barrier_ev": 1.226, "hole_barrier_ev": 3.627, "percent_with_a_gap": 100.0}, "partly_crystallised": false, "strongest_bragg_peak_of_the_cations": 0.247, "closest_pair_across_without_hydrogen": {"atoms": "S–O", "angstrom": 3.09}, "hydrogens_on_no_anion": 0, "oxygens_with_two_or_more_hydrogens": 0, "quench_ps": 14.4, "structure_from_learned_potential": {"lattice_angstrom": [[11.0, 0.0, 0.0], [-5.5, 9.526, 0.0], [0.0, 0.0, 27.526]], "sites_fractional": [["Mo", 0.1732, 0.6737, 0.0538], ["S", 0.8405, 0.3414, 0.9976], ["S", 0.8401, 0.3406, 0.1102], ["Mo", 0.3401, 0.0067, 0.0534], ["S", 0.0062, 0.6739, 0.9977], ["S", 0.0078, 0.6744, 0.1108], ["Mo", 0.1732, 0.1742, 0.0539], ["S", 0.841, 0.8423, 0.9984], ["S", 0.8406, 0.8414, 0.111], ["Mo", 0.3397, 0.5072, 0.0538], ["S", 0.0063, 0.1739, 0.9975], ["S", 0.0065, 0.1747, 0.1105], ["Mo", 0.5049, 0.8392, 0.0533], ["S", 0.1735, 0.5071, 0.9974], ["S", 0.1734, 0.5076, 0.1103], ["Mo", 0.5064, 0.3402, 0.0539], ["S", 0.173, 0.0072, 0.9973], ["S", 0.1753, 0.0086, 0.11], ["Mo", 0.6735, 0.6744, 0.0544], ["S", 0.34, 0.3408, 0.9974], ["S", 0.3398, 0.3409, 0.1105], ["Mo", 0.84, 0.0076, 0.0542], ["S", 0.5071, 0.6731, 0.9974], ["S", 0.5054, 0.6742, 0.1103], ["Mo", 0.6728, 0.1734, 0.0536], ["S", 0.3392, 0.8397, 0.9969], ["S", 0.3396, 0.8407, 0.11], ["Mo", 0.841, 0.5078, 0.0544], ["S", 0.5066, 0.1742, 0.997], ["S", 0.5059, 0.1732, 0.1101], ["Mo", 0.0073, 0.8407, 0.0544], ["S", 0.6747, 0.508, 0.9983], ["S", 0.6732, 0.5073, 0.1107], ["Mo", 0.0069, 0.3407, 0.0539], ["S", 0.6732, 0.0064, 0.9972], ["S", 0.6706, 0.0048, 0.1096], ["O", 0.3494, 0.0987, 0.2834], ["O", 0.1243, 0.2188, 0.5431], ["O", 0.3696, 0.0362, 0.5881], ["Ga", 0.2999, 0.781, 0.7688], ["O", 0.3657, 0.6128, 0.3177], ["O", 0.0145, 0.7483, 0.5882], ["O", 0.8962, 0.9542, 0.8373], ["B", 0.6831, 0.069, 0.2439], ["Ga", 0.6643, 0.3877, 0.4787], ["O", 0.1048, 0.7523, 0.4846], ["B", 0.6419, 0.9573, 0.6319], ["O", 0.2298, 0.0057, 0.5184], ["O", 0.9011, 0.9378, 0.2338], ["B", 0.5625, 0.1924, 0.8343], ["O", 0.8149, 0.4709, 0.7533], ["O", 0.1332, 0.129, 0.2136], ["Ga", 0.7901, 0.1909, 0.6877], ["B", 0.4312, 0.7181, 0.8348], ["B", 0.3388, 0.0471, 0.7371], ["O", 0.4206, 0.533, 0.6633], ["B", 0.5022, 0.3403, 0.575], ["O", 0.9791, 0.9782, 0.5596], ["O", 0.5034, 0.9245, 0.6342], ["O", 0.6692, 0.902, 0.3909], ["O", 0.4294, 0.7139, 0.7841], ["O", 0.9807, 0.6215, 0.3889], ["O", 0.8681, 0.4841, 0.487], ["Ga", 0.0447, 0.8492, 0.5314], ["O", 0.3059, 0.4339, 0.7342], ["O", 0.9217, 0.3652, 0.2693], ["Ga", 0.9855, 0.4485, 0.5229], ["Ga", 0.7461, 0.3873, 0.605], ["O", 0.0651, 0.3958, 0.3382], ["O", 0.7405, 0.535, 0.6371], ["O", 0.6561, 0.2305, 0.4494], ["Ga", 0.4552, 0.6468, 0.7246], ["B", 0.0348, 0.3674, 0.2884], ["O", 0.1375, 0.4732, 0.4328], ["O", 0.7397, 0.2246, 0.7453], ["Ga", 0.8893, 0.7892, 0.8439], ["O", 0.7275, 0.0343, 0.2849], ["O", 0.2015, 0.3266, 0.6547], ["O", 0.5416, 0.4269, 0.8949], ["O", 0.308, 0.1518, 0.7442], ["O", 0.4651, 0.3243, 0.4547], ["Ga", 0.7934, 0.8628, 0.5845], ["O", 0.003, 0.1399, 0.6196], ["B", 0.0573, 0.2518, 0.652], ["Ga", 0.3967, 0.332, 0.7585], ["Ga", 0.6247, 0.964, 0.3384], ["O", 0.7327, 0.7242, 0.3845], ["O", 0.2295, 0.8149, 0.247], ["O", 0.4975, 0.6817, 0.8665], ["O", 0.6978, 0.8022, 0.4613], ["O", 0.7247, 0.6464, 0.8117], ["B", 0.3254, 0.087, 0.5538], ["O", 0.8929, 0.9881, 0.7519], ["B", 0.4736, 0.3354, 0.8583], ["O", 0.0863, 0.8978, 0.2131], ["Ga", 0.4264, 0.345, 0.3892], ["B", 0.7764, 0.7756, 0.4925], ["O", 0.9227, 0.441, 0.5867], ["Ga", 0.2896, 0.888, 0.4785], ["B", 0.0378, 0.1137, 0.5755], ["O", 0.3819, 0.7556, 0.6985], ["O", 0.7723, 0.711, 0.9004], ["O", 0.5074, 0.4741, 0.581], ["B", 0.1963, 0.3934, 0.4275], ["B", 0.2918, 0.0218, 0.3917], ["B", 0.3484, 0.1834, 0.3167], ["O", 0.4581, 0.202, 0.8578], ["O", 0.4313, 0.3897, 0.8209], ["O", 0.3532, 0.3107, 0.3152], ["O", 0.5889, 0.4846, 0.367], ["O", 0.3745, 0.2334, 0.5493], ["O", 0.6267, 0.3559, 0.5485], ["O", 0.4706, 0.6681, 0.5762], ["O", 0.2156, 0.6964, 0.348], ["O", 0.6496, 0.3084, 0.8061], ["O", 0.6435, 0.7074, 0.7203], ["B", 0.7102, 0.0837, 0.8377], ["O", 0.3624, 0.1566, 0.368], ["Ga", 0.9317, 0.6514, 0.4518], ["Ga", 0.3484, 0.7188, 0.5531], ["O", 0.3447, 0.7724, 0.8466], ["Ga", 0.5562, 0.4768, 0.6549], ["O", 0.0184, 0.77, 0.287], ["B", 0.4563, 0.5507, 0.5565], ["O", 0.17, 0.2912, 0.4648], ["O", 0.383, 0.4965, 0.5145], ["O", 0.3649, 0.0032, 0.4268], ["Ga", 0.7897, 0.8823, 0.7031], ["O", 0.8141, 0.1626, 0.8703], ["B", 0.0373, 0.9906, 0.2209], ["B", 0.3854, 0.8037, 0.6524], ["O", 0.4088, 0.8513, 0.5083], ["O", 0.6193, 0.1182, 0.3672], ["O", 0.1579, 0.5789, 0.5486], ["O", 0.4367, 0.8598, 0.3162], ["O", 0.8418, 0.8323, 0.6452], ["O", 0.9119, 0.8037, 0.4794], ["O", 0.7299, 0.0068, 0.8035], ["B", 0.2989, 0.4249, 0.6839], ["O", 0.9771, 0.2852, 0.6782], ["O", 0.5517, 0.04, 0.2319], ["O", 0.5623, 0.4349, 0.7217], ["Ga", 0.4841, 0.119, 0.6408], ["O", 0.7172, 0.995, 0.6759], ["Ga", 0.085, 0.6237, 0.6048], ["Ga", 0.7225, 0.5903, 0.7493], ["Ga", 0.3919, 0.9626, 0.2656], ["B", 0.1101, 0.8259, 0.2488], ["O", 0.3001, 0.944, 0.7715], ["O", 0.136, 0.6229, 0.765], ["Ga", 0.2639, 0.4189, 0.3168], ["O", 0.4028, 0.0368, 0.6961], ["O", 0.7263, 0.5543, 0.4397], ["B", 0.6297, 0.1671, 0.4092], ["B", 0.7025, 0.8125, 0.4111], ["O", 0.684, 0.2179, 0.6391], ["B", 0.7382, 0.3319, 0.7673], ["B", 0.6806, 0.5854, 0.3964], ["O", 0.0412, 0.7721, 0.8405], ["O", 0.1601, 0.9338, 0.3771], ["B", 0.0758, 0.2632, 0.5049], ["B", 0.8431, 0.9839, 0.7979], ["Ga", 0.9939, 0.6131, 0.7334], ["O", 0.6987, 0.9553, 0.5896], ["Ga", 0.9076, 0.7047, 0.6504], ["O", 0.967, 0.2811, 0.504], ["B", 0.3394, 0.7173, 0.3257], ["Ga", 0.3396, 0.322, 0.4978], ["O", 0.8977, 0.7163, 0.7213], ["O", 0.7345, 0.7298, 0.5385], ["Ga", 0.0877, 0.7707, 0.3448], ["O", 0.5002, 0.2983, 0.6252], ["O", 0.2826, 0.3951, 0.3915], ["O", 0.1352, 0.3484, 0.2662], ["O", 0.5833, 0.0818, 0.8404], ["O", 0.7903, 0.1436, 0.2102], ["Ga", 0.0821, 0.5306, 0.3796], ["O", 0.2833, 0.7388, 0.6182], ["Ga", 0.6, 0.5948, 0.8644], ["O", 0.0189, 0.6227, 0.6663], ["H", 0.8736, 0.0072, 0.2393], ["H", 0.1106, 0.1975, 0.2264], ["H", 0.7516, 0.1543, 0.1803], ["H", 0.8915, 0.3129, 0.239], ["H", 0.1176, 0.8548, 0.8257], ["H", 0.7932, 0.6518, 0.9205], ["H", 0.3357, 0.7962, 0.8795], ["H", 0.7859, 0.2091, 0.8935]]}, "structure_after_r2scan": {"lattice_angstrom": [[11.0, 0.0, 0.0], [-5.5, 9.526, 0.0], [0.0, 0.0, 27.526]], "sites_fractional": [["Mo", 0.197, 0.7072, 0.0503], ["S", 0.8638, 0.3744, 0.9939], ["S", 0.864, 0.3736, 0.1073], ["Mo", 0.364, 0.0407, 0.0502], ["S", 0.0296, 0.7075, 0.994], ["S", 0.0316, 0.7077, 0.1076], ["Mo", 0.1971, 0.2073, 0.0509], ["S", 0.8645, 0.8754, 0.9949], ["S", 0.8652, 0.8756, 0.1081], ["Mo", 0.3641, 0.5404, 0.0509], ["S", 0.0307, 0.2073, 0.9939], ["S", 0.0308, 0.2084, 0.1076], ["Mo", 0.5298, 0.8732, 0.0502], ["S", 0.198, 0.5405, 0.9938], ["S", 0.1972, 0.5409, 0.1073], ["Mo", 0.5301, 0.3735, 0.051], ["S", 0.1967, 0.0408, 0.9939], ["S", 0.1986, 0.0412, 0.1074], ["Mo", 0.6979, 0.7084, 0.0515], ["S", 0.3637, 0.3736, 0.9942], ["S", 0.3635, 0.3736, 0.1078], ["Mo", 0.8644, 0.0415, 0.0509], ["S", 0.5315, 0.7065, 0.9942], ["S", 0.53, 0.7078, 0.1076], ["Mo", 0.6965, 0.2073, 0.0503], ["S", 0.3636, 0.8736, 0.9933], ["S", 0.3634, 0.8737, 0.1071], ["Mo", 0.8642, 0.5409, 0.0512], ["S", 0.5305, 0.2081, 0.9936], ["S", 0.53, 0.2064, 0.1074], ["Mo", 0.0311, 0.8746, 0.0511], ["S", 0.6974, 0.5411, 0.9953], ["S", 0.6973, 0.5405, 0.108], ["Mo", 0.0308, 0.374, 0.0505], ["S", 0.6974, 0.0407, 0.9936], ["S", 0.6955, 0.0393, 0.1066], ["O", 0.3306, 0.086, 0.2855], ["O", 0.1164, 0.2047, 0.544], ["O", 0.3562, 0.0244, 0.5915], ["Ga", 0.3043, 0.7748, 0.7713], ["O", 0.3567, 0.6029, 0.3183], ["O", 0.0074, 0.7371, 0.5892], ["O", 0.8993, 0.9521, 0.8342], ["B", 0.6682, 0.073, 0.2425], ["Ga", 0.6579, 0.376, 0.4803], ["O", 0.0984, 0.74, 0.4867], ["B", 0.6384, 0.9515, 0.6319], ["O", 0.2222, 0.9954, 0.5203], ["O", 0.888, 0.9244, 0.2481], ["B", 0.5631, 0.1893, 0.8353], ["O", 0.815, 0.4701, 0.7547], ["O", 0.1025, 0.1147, 0.2131], ["Ga", 0.7853, 0.181, 0.6893], ["B", 0.4383, 0.7149, 0.8362], ["B", 0.3398, 0.0392, 0.7393], ["O", 0.4119, 0.5188, 0.664], ["B", 0.4967, 0.3299, 0.5765], ["O", 0.9685, 0.9641, 0.5594], ["O", 0.4989, 0.917, 0.634], ["O", 0.6705, 0.8868, 0.3838], ["O", 0.4249, 0.6968, 0.786], ["O", 0.9722, 0.6083, 0.3913], ["O", 0.8614, 0.4729, 0.4897], ["Ga", 0.0368, 0.8375, 0.5326], ["O", 0.2991, 0.421, 0.7351], ["O", 0.9077, 0.3603, 0.2786], ["Ga", 0.9825, 0.4425, 0.526], ["Ga", 0.7401, 0.3766, 0.6067], ["O", 0.0573, 0.3817, 0.344], ["O", 0.7344, 0.5233, 0.6391], ["O", 0.6512, 0.2222, 0.4484], ["Ga", 0.4475, 0.6323, 0.7258], ["B", 0.0214, 0.3568, 0.2941], ["O", 0.1417, 0.4745, 0.4367], ["O", 0.7409, 0.2228, 0.7466], ["Ga", 0.889, 0.7851, 0.8378], ["O", 0.7151, 0.0302, 0.2813], ["O", 0.1953, 0.3093, 0.6562], ["O", 0.548, 0.4243, 0.8947], ["O", 0.3038, 0.141, 0.7445], ["O", 0.4594, 0.3144, 0.4571], ["Ga", 0.7807, 0.8491, 0.5832], ["O", 0.9974, 0.1244, 0.6207], ["B", 0.0513, 0.2364, 0.653], ["Ga", 0.3887, 0.3202, 0.7609], ["Ga", 0.6149, 0.9513, 0.3348], ["O", 0.7279, 0.7037, 0.3819], ["O", 0.21, 0.802, 0.2504], ["O", 0.5087, 0.6848, 0.8681], ["O", 0.696, 0.7933, 0.4566], ["O", 0.7173, 0.6417, 0.8107], ["B", 0.3163, 0.0762, 0.5561], ["O", 0.8867, 0.9833, 0.7492], ["B", 0.4745, 0.3318, 0.8589], ["O", 0.0691, 0.8895, 0.2172], ["Ga", 0.4186, 0.3339, 0.3915], ["B", 0.7689, 0.7655, 0.4901], ["O", 0.9181, 0.4339, 0.5895], ["Ga", 0.2826, 0.878, 0.4806], ["B", 0.0291, 0.0988, 0.5762], ["O", 0.3874, 0.7521, 0.7004], ["O", 0.789, 0.7147, 0.8973], ["O", 0.5042, 0.4651, 0.5822], ["B", 0.1977, 0.3922, 0.4308], ["B", 0.2806, 0.0087, 0.3933], ["B", 0.3324, 0.1715, 0.3188], ["O", 0.4581, 0.1975, 0.8585], ["O", 0.4267, 0.3825, 0.8222], ["O", 0.3389, 0.2995, 0.3178], ["O", 0.5861, 0.4605, 0.3684], ["O", 0.368, 0.223, 0.5512], ["O", 0.6206, 0.3433, 0.55], ["O", 0.4666, 0.6592, 0.5781], ["O", 0.2057, 0.6848, 0.349], ["O", 0.6509, 0.3064, 0.8076], ["O", 0.635, 0.6939, 0.7192], ["B", 0.7129, 0.0854, 0.8325], ["O", 0.3475, 0.1444, 0.3703], ["Ga", 0.9252, 0.639, 0.4538], ["Ga", 0.3435, 0.7113, 0.5564], ["O", 0.3553, 0.7748, 0.8476], ["Ga", 0.5503, 0.4658, 0.6566], ["O", 0.9967, 0.7507, 0.2893], ["B", 0.4515, 0.5413, 0.5581], ["O", 0.1653, 0.2842, 0.4665], ["O", 0.3761, 0.4861, 0.5166], ["O", 0.3553, 0.9921, 0.4286], ["Ga", 0.7821, 0.8685, 0.7024], ["O", 0.8328, 0.1858, 0.8545], ["B", 0.016, 0.9783, 0.2265], ["B", 0.3842, 0.7973, 0.6546], ["O", 0.4023, 0.8451, 0.5119], ["O", 0.6089, 0.1004, 0.3679], ["O", 0.1538, 0.571, 0.5521], ["O", 0.4248, 0.8489, 0.3155], ["O", 0.828, 0.8168, 0.6437], ["O", 0.9056, 0.792, 0.4798], ["O", 0.7199, 0.9906, 0.8028], ["B", 0.292, 0.4101, 0.685], ["O", 0.9714, 0.2721, 0.6784], ["O", 0.5339, 0.0369, 0.2321], ["O", 0.5543, 0.422, 0.7232], ["Ga", 0.4784, 0.1086, 0.6423], ["O", 0.7114, 0.9858, 0.6762], ["Ga", 0.0802, 0.6156, 0.6089], ["Ga", 0.7144, 0.5797, 0.7494], ["Ga", 0.374, 0.9524, 0.2652], ["B", 0.0898, 0.8125, 0.2516], ["O", 0.3041, 0.9382, 0.7745], ["O", 0.141, 0.6195, 0.7624], ["Ga", 0.2538, 0.4098, 0.3183], ["O", 0.4046, 0.0277, 0.6986], ["O", 0.7195, 0.5427, 0.4415], ["B", 0.6222, 0.1543, 0.4092], ["B", 0.7002, 0.7971, 0.4062], ["O", 0.6786, 0.2071, 0.6405], ["B", 0.7396, 0.3307, 0.7687], ["B", 0.6762, 0.5668, 0.3964], ["O", 0.023, 0.7517, 0.8153], ["O", 0.1503, 0.9181, 0.3783], ["B", 0.0707, 0.2547, 0.5066], ["B", 0.8391, 0.9774, 0.7959], ["Ga", 0.9944, 0.6235, 0.7389], ["O", 0.6954, 0.9505, 0.5894], ["Ga", 0.9002, 0.6949, 0.6511], ["O", 0.9635, 0.2752, 0.5067], ["B", 0.3293, 0.7072, 0.326], ["Ga", 0.3327, 0.3115, 0.4997], ["O", 0.8882, 0.7134, 0.7213], ["O", 0.7203, 0.7205, 0.5356], ["Ga", 0.0746, 0.7551, 0.3455], ["O", 0.4947, 0.2878, 0.6267], ["O", 0.2853, 0.3959, 0.3951], ["O", 0.1192, 0.3395, 0.2696], ["O", 0.5847, 0.0785, 0.8404], ["O", 0.7741, 0.1645, 0.2113], ["Ga", 0.0783, 0.5222, 0.3832], ["O", 0.2788, 0.7296, 0.6216], ["Ga", 0.6084, 0.5948, 0.8673], ["O", 0.0153, 0.6209, 0.6699], ["H", 0.8549, 0.9891, 0.255], ["H", 0.0781, 0.183, 0.2246], ["H", 0.7351, 0.1826, 0.1826], ["H", 0.8758, 0.3189, 0.2464], ["H", 0.1127, 0.838, 0.812], ["H", 0.819, 0.6687, 0.9203], ["H", 0.3736, 0.8289, 0.8767], ["H", 0.8183, 0.2436, 0.8772]]}, "definitions": "The barrier for holes is the channel's valence edge less the insulator's, and that for electrons is the insulator's conduction edge less the channel's. By our own rule, the glass's valence edge passes over one filled level for every 20 anions, which in oxides usually puts it 0.2 to 0.7 eV under the highest, and with nitrogen can put it further. Its conduction edge passes over up to as many empty levels that are spread over fewer than ten atoms.", "run_times": ["r²SCAN and HSE06 on the channel in our DFT code, 2 runs (3 to 12 atoms): 8 to 30 s each on 16 vCPUs (AMD EPYC, Intel Xeon).", "melt, quench and vibrations of the glass with PET-MAD, 6 runs (125 atoms): 2,624 to 2,868 s each on 4 vCPUs (AMD EPYC).", "r²SCAN relaxation of the glass in our DFT code, 6 runs (125 atoms): 252 to 735 s each on 16 vCPUs (AMD EPYC).", "levels of the glass in our DFT code, once with HSE06 and twice with dielectric-dependent PBE0, 6 runs (125 atoms): 274 to 539 s each on 16 vCPUs (AMD EPYC, Intel Xeon).", "melt and quench of the film with PET-MAD, 16 runs (152 atoms): 1,190 to 2,886 s each on 4 vCPUs (AMD EPYC, Intel Xeon).", "relaxation of the sheet on the film with PET-MAD and D3, 16 runs (188 atoms): 301 to 707 s each on 4 vCPUs (AMD EPYC, Intel Xeon).", "r²SCAN+rVV10 relaxation of the stack in our DFT code, 16 runs (188 atoms): 65 to 284 s each on 16 vCPUs (AMD EPYC, Intel Xeon)."]}